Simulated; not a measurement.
{"formula": "Y3BiO7", "space_group": "P-1", "property": "doping limits", "method": {"name": "r²SCAN supercells of the charged native defects, at one k-point, corrected for their size, and set against HSE06's band edges", "program": "VASP 6.6.1, with our DFT code for the band edges and the permittivity, and pydefect 0.10.1 for the correction", "known_error": "Where two crystals' limits differed by 0.75 eV or more, the one with the lower value had reached the higher measured carrier density in 26 of 26 p-type pairs, mostly against three oxides, and 36 of 47 n-type ones, and in wide gaps the limits can be too hopeful by 0.7 eV or more."}, "notes": ["The limits are from vacancies of Y, Bi and O; interstitial Y, Bi and O; the antisites O on Y, O on Bi, Y on O, Bi on O, Bi on Y and Y on Bi. Of the sites of O, only three were calculated. Net charges are in brackets, with any spin. With its electrons paired, each is taken at its usual charges, or, if it has none, at growing charges of both signs, up to one that is too great for it, and beyond 4 only as far as its ions' full charges lead. Unpaired electrons are tried where one of those states has a level for them. A listed state needn't be the defect's stable one anywhere in the gap, and at a high charge may include carriers that the host traps beside it. The supercell has 66 atoms, and its images lie 9.9 Å apart. There, at one mean-value k-point, away from Γ, VASP relaxed 169 defect structures with PBEsol, and then, with r²SCAN, each defect's best at each charge that it held. A relaxation stops, often at its first step in the second functional, once it is predicted to gain under 4 meV more in the first or 8 meV in the second, and that gain is counted. One that runs out of steps may have up to 50 meV left. The size correction (after Kumagai and Oba) uses a static permittivity of 15 to 21 by axis.", "A limit is the Fermi level at which the first of these native defects costs nothing, and says nothing of whether a dopant dissolves or is shallow.", "The remaining notes are on the crystal's structure and ground state.", "The gap in r²SCAN is typically 20 to 30% too narrow, by our tests."], "caution": "Some of these results are doubtful; see the notes after them.", "structure": {"cell": {"a": 6.497, "b": 6.488, "c": 7.643, "alpha": 73.1, "beta": 89.69, "gamma": 81.3}, "sites": [["Y", "2i", 0.2651, 0.4768, 0.3869], ["Y", "2i", 0.271, 0.4629, 0.8827], ["Y", "2i", 0.462, 0.9944, 0.2516], ["Bi", "1a", 0, 0, 0], ["Bi", "1b", 0, 0, 0.5], ["O", "2i", 0.0672, 0.6517, 0.6206], ["O", "2i", 0.0741, 0.6708, 0.0366], ["O", "2i", 0.1209, 0.9013, 0.2754], ["O", "2i", 0.2964, 0.0712, 0.5145], ["O", "2i", 0.2996, 0.0759, 0.9517], ["O", "2i", 0.4436, 0.3515, 0.1671], ["O", "2i", 0.4545, 0.3624, 0.6555]], "relaxed_in": "r²SCAN", "starting_structure": "a guess, made by putting other elements into another crystal's structure, and relaxing or resizing it with learned potentials"}, "values": {"host_band_gap_eV": 3.05, "p_type_limit_above_valence_band_eV": 1.35, "n_type_limit_below_conduction_band_eV": 0.85, "growth_for_these_limits": "the one that needs the least gas"}, "ground_state": {"method": "r²SCAN", "program": "our DFT code", "energy_above_hull_meV_per_atom": 0, "magnetic_order": "none"}, "notes_on_the_results": {"notes": ["Aligned by the mean electrostatic potential, HSE06's valence-band top lies 0.74 eV below r²SCAN's, and its conduction-band bottom 0.25 eV above r²SCAN's, whose gap is 2.05 eV with the supercell's settings. These values leave out spin–orbit coupling, which widens the ground state's gap by 0.04 eV. The chemical potentials are bounded by the crystal's competing phases, calculated in our DFT code with r²SCAN at 0 K, and by O₂ at 1000 K and 1 bar, with free energies from CODATA and the NIST-JANAF tables. Any lower form of its own formula is ignored.", "p-type limit: 1.35 eV, counted from the valence-band top into the gap. With the Fermi level there, Bi on Y (2+) costs nothing. This is with chemical potentials, counted from the elements at 0 K, of −8.75 eV for Y, −2.38 eV for Bi and −0.62 eV for O, in equilibrium with solid Y₂O₃ from the Materials Project and solid Y₃Bi₅O₁₂ (structure by analogy). By these energies the crystal can't form from O₂ at 1000 K and 1 bar (−1.10 eV for O), so the growth that needs the least of that gas is taken, whether or not it is the best. For p-type doping it is usually the worst. The limit depends on how stable solid Y₃Bi₅O₁₂ really is, for which only a predicted structure was used.", "In that growth, with the Fermi level at the valence-band top, the formation energies, in the order in which the donors would pin it, are −2.69 eV for Bi on Y (2+), −2.41 eV for the O vacancy (2+), −1.04 eV for Bi on Y (+, spin 1/2), −1.61 eV for Bi on O (5+), −1.41 eV for Y on O (5+), −1.20 eV for interstitial Bi (5+), −1.59 eV for Bi on O (7+), −0.86 eV for Bi on O (6+, spin 1/2), −0.28 eV for interstitial Bi (4+, spin 1/2), −0.25 eV for Y on O (4+, spin 1/2), −0.18 eV for Bi on O (4+, spin 1/2), −0.05 eV for interstitial Y (3+), 0.38 eV for Bi on O (3+), 0.52 eV for interstitial Bi (3+), 0.65 eV for Y on O (3+), 2.10 eV for O on Y (3+, spin 1), 1.73 eV for Y on O (2+, spin 1/2), 1.77 eV for interstitial Y (2+, spin 1/2), 2.11 eV for Bi on O (2+, spin 1/2), 3.54 eV for O on Bi (3+), 2.66 eV for O on Y (2+, spin 1/2), 4.05 eV for O on Bi (2+, spin 1/2), 2.70 eV for Y on O (+), 3.48 eV for Bi on O (+), 5.40 eV for O on Y (+) and 5.90 eV for O on Bi (+, spin 1). Where a defect costs more at a greater charge, by these energies it never takes that charge with the Fermi level in the gap. For a lower form of Bi on O (4+, spin 1/2) there is only a rough estimate from PBEsol, by which it would pin the Fermi level later. Bi on Y (2+) has 7 O at 2.05 to 2.33 Å, where Y had 7 O at 2.20 to 2.42 Å.", "n-type limit: 0.85 eV, counted from the conduction-band bottom into the gap. With the Fermi level there, Y on Bi (2−) costs nothing. This is in the same growth. The limit depends on how stable solid Y₃Bi₅O₁₂ really is, for which only a predicted structure was used.", "In that growth, with the Fermi level at the conduction-band bottom, the formation energies, in the order in which the acceptors would pin it, are −1.69 eV for Y on Bi (2−), −1.17 eV for interstitial O (2−), −1.38 eV for interstitial O (3−, spin 1/2), 0.38 eV for the Bi vacancy (5−), 0.82 eV for O on Bi (6−, spin 1/2), 0.96 eV for O on Bi (7−), 0.52 eV for the Y vacancy (3−), 1.35 eV for O on Y (6−, spin 1/2), 1.19 eV for O on Y (5−), 1.23 eV for O on Bi (5−), 1.41 eV for the Bi vacancy (4−, spin 1/2), 1.87 eV for O on Bi (4−, spin 1/2), 1.60 eV for O on Y (3−), 1.57 eV for the Y vacancy (2−, spin 1/2), 2.39 eV for O on Bi (3−), 4.81 eV for Bi on O (3−), 3.66 eV for O on Bi (2−, spin 1/2), 2.95 eV for O on Y (−), 4.20 eV for Y on O (−), 5.22 eV for O on Bi (−, spin 1) and 8.22 eV for Bi on O (−). Where a defect costs more at a greater charge, by these energies it never takes that charge with the Fermi level in the gap. For a lower form of O on Bi (7−), Y on O (3−), a lower form of Bi on O (−) and a lower form of Bi on O (3−) there is only a rough estimate from PBEsol, by which each would pin the Fermi level later. Y on Bi (2−) has 6 O at 2.18 to 2.36 Å, where Bi had 6 O at 2.06 to 2.15 Å.", "HSE06 often falls short in a gap this wide. DD-RSH-CAM, a hybrid whose exact exchange follows the crystal's screening in r²SCAN, puts the band edges 4.2 eV apart, by our DFT code and without spin–orbit coupling. In oxides that is often 0.5 eV or more too wide. With its edges in place of HSE06's, the same defects would give a p-type limit of 2.14 eV and an n-type limit of 1.20 eV. In our tests on four oxides and nitrides, published n-type limits lay within about 0.2 eV of DD-RSH-CAM's, and three p-type ones between the two hybrids'.", "O on Y (4+) is left out, since it doesn't hold that charge here, and takes electrons from the valence band or from distant atoms. O on Y (2−), O on Y (4−) and Bi on O (2−) are left out, since each doesn't hold that charge here, and gives electrons to the conduction band or to distant atoms. Whether a defect holds a charge was tested only in PBEsol or r²SCAN, so a state that is left out might be held with the Fermi level between r²SCAN's band edge and HSE06's. A hole or an electron in a wide orbital that is made of a band's own states is taken to move with that band's edge from r²SCAN to HSE06. The formation energies above include that change, which is 1.49 eV for O on Y (+).", "The remaining notes are on the crystal's structure and ground state.", "Learned potentials relaxed some other structures of this formula and put them higher, and DFT didn't calculate them, so one may still be lower."]}, "run_times": {"this_property": ["Our DFT code, r²SCAN single point (22 atoms, 36 k-points): 11 s on 4 vCPUs (AMD EPYC).", "Our DFT code, HSE06 single point with band energies (22 atoms, 36 k-points, bands at 1 k-point): 3.3 min on 16 vCPUs (AMD EPYC).", "Our DFT code, r²SCAN single point with band energies (22 atoms, 75 k-points, bands at 4 k-points): 8 s on 16 vCPUs (AMD EPYC).", "Our DFT code, r²SCAN DFPT Γ-point phonons, permittivity and Born charges with their ground state (22 atoms, 60 k-points, further k-points of its own for the field's response): 93 s on 16 vCPUs (AMD EPYC).", "pydefect, finite-size charge corrections, 219 runs: 2 to 4 s each on 4 vCPUs, summing to 8.9 min.", "Our DFT code, r²SCAN DFPT permittivity and Born charges with their ground state (22 atoms, 60 k-points, further k-points of its own for the field's response): 56 s on 16 vCPUs (AMD EPYC).", "Our DFT code, RPA@r²SCAN dielectric matrix at one q-point with its ground state (22 atoms, 2 k-points, 1,270 empty bands, 150 eV screening cutoff): 38 s on 16 vCPUs (AMD EPYC).", "Our DFT code, DD-RSH-CAM single point (22 atoms, 36 k-points): 3.6 min on 16 vCPUs (AMD EPYC).", "Our DFT code, DD-RSH-CAM's screened stand-in single point with band energies (22 atoms, 36 k-points, bands at 1 k-point): 4.1 min on 16 vCPUs (AMD EPYC).", "Its runs, timed or not, include those on the perfect crystal, and any on an element, but not those behind its hull of competing phases."]}}